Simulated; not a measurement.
{"fragment": "CoH(PF3)4", "formula": "CoP4HF12", "covered_by": "I*, 6 in the cell, or 3.8 a nm²", "face": "CoSi(100)", "about": "Part of a network of reactions for the thermal atomic layer deposition of CoSi on itself. The slab was cut from the crystal at rev-vdW-DF2's lattice (a = 4.419 Å), and is 7.5 Å thick, with its lowest 50% of atoms held and Co and Si outermost. In rev-vdW-DF2 it had the lowest surface energy, by only 1 to 3%, of 29 endings of 6 low-index faces that aren't polar, each in its smallest cell, at chemical potentials midway between those of the film's equilibria with its two neighbouring solids. In rev-vdW-DF2's tests of this slab with Cl, CO and an adatom, a finer k-mesh than the energies' moved an energy of adsorption by up to 0.008 eV (0.5%), a wider cell (where the site was the same) by 0.005 eV (0.3%), and more held layers by 0.01 eV (0.7%), where the percentages are of those energies' mean size. The clean slab has no moment in rev-vdW-DF2, but r²SCAN+rVV10 has a magnetic state that is 20 meV an atom lower, which isn't used.", "method": "Plane-wave PAW DFT in our DFT code. rev-vdW-DF2 made the structures and vibrations, from starts that learned potentials proposed, and r²SCAN+rVV10, optB88-vdW and RPBE are single points on those structures. optB88-vdW is close kin to rev-vdW-DF2, so their agreement shows little. RPBE has no dispersion, so it binds large fragments too weakly, to the slab and to each other. A star marks what is adsorbed. Energies are electronic, with no zero-point energy unless they say so. PET-MAD ran with D3 dispersion. The slab is Co64Si64, with its lowest 64 atoms held, in a cell of 1.56 nm² by 30 Å, with a dipole correction. Its k-mesh is 2×2 shifted for structures and 2×2 shifted for energies, which are extrapolated from a Gaussian smearing of 0.2 eV. Each energy had a search for lower electronic states. rev-vdW-DF2's also tested for a magnet, and the other methods have spin only where it found one. In a bond or a structure the slab's atoms are marked (s) and the layer's (l), and z is from the slab's highest atom under the layer alone. Atoms count as bonded within 1.22 times the sum of their covalent radii plus 0.1 Å, and hollows of different stacking aren't told apart. Wavenumbers are with the slab held still, so by the reduced mass the stretch of a bond to one of its atoms is too low, by up to about half where that atom is much the lighter. The layer is held still too, so the stretch of a heavy atom's bond to one of its light atoms can be several times too low. The layer's copies are spectators, and whatever the equation names is added to them. Every structure has that same count, which stay whole on the slab but are arranged anew, and its energy is taken against the layer alone, as its own search arranged it, which needn't be the lowest way. What is added can squeeze the spectators into the rest of a small cell, which can cost more than on a wide face at this coverage. Only a metal atom that is added, bare or in a complex, may bond to spectators, and not if one of its ligands is their like. Any other bond to one counts as another species, and so as another step. Whether such a layer would form, or last at a process's temperature, isn't tested here.", "the_layer_alone_in_rev-vdW-DF2": {"copies_by_their_bonds": {"I to 1 Co and 1 Si": 6}}, "known_errors": ["Against 9 binding energies of H, O and small molecules on Ru, Rh and Ir, derived from measurements, the mean absolute error was 0.33 eV (29% of the mean size) in rev-vdW-DF2, 0.49 (43%) in r²SCAN+rVV10, 0.33 (29%) in optB88-vdW and 0.29 (25%) in RPBE. In rev-vdW-DF2, all of them were too strong. RPBE's error is mostly that of NH₃ and two alkanes, which it binds too weakly or not at all. In rev-vdW-DF2, 7 differences between them of over 0.2 eV (0.61 on average) were 25% off, and 100% had the right sign. So rev-vdW-DF2 missed our pass mark (0.2 eV and 25%, with differences under 50% off and 85% right in sign). Trends between faces are barely tested. No measured case had a halogen, a precursor or a large ligand, or was on Mo or a compound.", "In all 26 whole reactions that were checked against tabulated enthalpies (of metal halides, carbonyls and RuO₄), all four methods put the way from the gaseous precursor to the film too far uphill, by a mean 1.6 to 1.9 eV a molecule (47% to 57% of the mean size). Their spread doesn't show this error, and how it's shared among the steps is unknown.", "That check is of clean faces. Among spectators only two values were checked, water's binding among O on Ru and CO's barrier to burning among O on Rh (with 0.44 of a layer, against the measured 0.5), and the mean absolute error was 0.18 eV (20% of the mean size) in rev-vdW-DF2, 0.33 (37%) in r²SCAN+rVV10, 0.18 (21%) in optB88-vdW and 0.27 (30%) in RPBE. These are too few for a pass.", "A lower arrangement may exist. A fragment that is no step's reactant has seldom had such a start.", "Of 161 random states and tops on covered faces, a search twice as long from another seed found one lower by over 0.1 eV for 29 (18%), by 1.12 eV at most, and only a higher one for 25. It found one for 1 of the 2 that had none.", "In 14 random cases with no spin in the narrower cells, VASP's r²SCAN+rVV10 gave the saddles' heights over their two ends within 0.008 eV of this program's on average (1.0% of their mean size), and 0.04 eV at worst."], "search": "The learned potential PET-MAD relaxed 56 starts, and then 32 changes to the lowest. The starts brought the free molecule down onto the layer or into a hole in it, or took its poses from the clean face, so a lower form may lie behind a barrier. Another learned potential relaxed the lowest again. DFT relaxed 6 of the proposed structures.", "reaction": "CoH(PF3)4(g) → CoH(PF3)4*", "its_energy_eV": {"covered": {"rev-vdW-DF2": -0.7, "r²SCAN+rVV10": -0.9, "optB88-vdW": -0.99, "RPBE": 0.44, "range": "1.43 eV, 189% of their mean size (0.29 eV without RPBE)", "signs": "differ, but only by RPBE's"}, "clean": {"rev-vdW-DF2": -0.72, "r²SCAN+rVV10": -0.84, "optB88-vdW": -0.95, "RPBE": 0.58}}, "rise_from_the_clean_face_eV": {"rev-vdW-DF2": 0.01, "r²SCAN+rVV10": -0.06, "optB88-vdW": -0.05, "RPBE": -0.14, "range": "0.15 eV, of values near zero (0.07 eV without RPBE)", "signs": "too near zero to tell"}, "in_rev-vdW-DF2": {"bonded": "no bond to the slab", "bonded_on_the_clean_face": "no bond to the slab", "bonds_to_the_slab_Å": "none, and the nearest contact is 2.45 Å", "own_bonds_Å": {"Co1–P3": 2.07, "F2–P3": 1.59, "P3–F4": 1.58, "P3–F5": 1.57, "Co1–P7": 2.08, "F6–P7": 1.57, "P7–F8": 1.57, "P7–F9": 1.57, "Co1–P11": 2.07, "F10–P11": 1.58, "P11–F12": 1.58, "P11–F13": 1.58, "Co1–P15": 2.06, "F14–P15": 1.6, "P15–F16": 1.58, "P15–F17": 1.57, "Co1–H18": 1.5}, "bader_charge_e": -0.12, "bader_charges_e": {"Co1": 0.01, "F2": -0.82, "P3": 2.38, "F4": -0.79, "F5": -0.81, "F6": -0.78, "P7": 2.41, "F8": -0.79, "F9": -0.79, "F10": -0.8, "P11": 2.4, "F12": -0.79, "F13": -0.8, "F14": -0.82, "P15": 2.37, "F16": -0.79, "F17": -0.8}, "work_function_eV": {"the_layer_alone": 5.19, "with_it": 5.04}, "wavenumbers_cm-1": "12 15 19 23 26 29 33 41 45 50 54 67 72 79 85 173 180 186 202 207 216 216 223 226 318 333 337 342 346 349 356 360 386 391 398 487 487 502 508 603 692 738 794 810 814 815 826 828 841 847 861 867 901 1965", "to_the_nearest_spectators_Å": ["F14–I(l) 3.66", "F5–I(l) 3.67", "F2–I(l) 3.73"], "structure_Å": "Co1 0.00 0.00 4.63; F2 2.45 -0.34 2.63; P3 1.63 -0.98 3.82; F4 2.87 -1.36 4.74; F5 1.40 -2.40 3.17; F6 1.78 0.20 7.23; P7 0.97 1.02 6.16; F8 2.08 2.07 5.78; F9 0.12 1.91 7.13; F10 -2.81 -0.99 5.67; P11 -1.25 -1.22 5.74; F12 -1.11 -1.30 7.31; F13 -1.26 -2.77 5.44; F14 -0.28 2.11 2.29; P15 -0.88 1.60 3.69; F16 -0.97 3.02 4.37; F17 -2.38 1.48 3.21; H18 -0.71 -0.69 3.51; I(l) 2.85 4.00 2.34; I(l) -0.38 -5.50 2.33; I(l) 5.97 0.86 2.33"}, "run_times": ["a search for a fragment's layers with the learned potential PET-MAD (144 atoms): 2,284 s on 16 vCPUs (AMD EPYC).", "anneals by molecular dynamics, and relaxations with a learned potential, and not DFT (134 atoms): 41 s on one shared H100.", "relaxations with a learned potential, and not DFT, 2 runs (134 to 152 atoms): 2 to 5 s each on one shared H100.", "rev-vdW-DF2 relaxation of a slab in our DFT code, 11 runs (134 to 152 atoms): 81 to 2,900 s each on 16 vCPUs (AMD EPYC, Intel Xeon).", "rev-vdW-DF2 single point on a slab in our DFT code, with a search for lower electronic states, 4 runs (134 to 152 atoms): 81 to 3,172 s each on 16 vCPUs (Intel Xeon).", "a search for a fragment's poses with the learned potential PET-MAD (146 atoms): 1,573 s on 16 vCPUs (AMD EPYC).", "a search for a fragment's poses among spectators with the learned potential PET-MAD (152 atoms): 1,026 s on 16 vCPUs (Intel Xeon).", "r²SCAN+rVV10 single point on a slab in our DFT code, with a search for lower electronic states, 2 runs (134 to 152 atoms): 557 to 562 s each on 16 vCPUs (Intel Xeon).", "optB88-vdW single point on a slab in our DFT code, with a search for lower electronic states, 2 runs (134 to 152 atoms): 84 to 117 s each on 16 vCPUs (Intel Xeon).", "RPBE single point on a slab in our DFT code, with a search for lower electronic states, 2 runs (134 to 152 atoms): 64 s each on 16 vCPUs (AMD EPYC).", "rev-vdW-DF2 force constants of an adsorbate by finite differences in our DFT code, 3 runs (152 atoms): 1,196 to 4,254 s each on 16 vCPUs (AMD EPYC, Intel Xeon)."]}